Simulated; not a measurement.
{"formula": "LiV3O8", "space_group": "P2_1/m", "property": "the optical frequencies, with the atoms that move in each", "method": {"name": "lattice dynamics at Γ, starting from the crystal as relaxed in rev-vdW-DF2", "program": "VASP 6.6.1", "run_in": "rev-vdW-DF2", "as_run": ["VASP calculated the vibrations at Γ from displacements in rev-vdW-DF2, for the relaxed crystal."], "in_general": "The harmonic frequencies at the zone centre of the primitive cell are calculated in the ground state's own method and magnetic order, for a metal or an insulator. They leave out the longitudinal shift, anharmonicity and the rest of the zone, so they can't show that a crystal is stable. Against 15 or more crystals' measurements, r²SCAN's and HSE06's highest frequency was typically 2 or 3% off, more if soft. Our DFT code gives the force constants, or VASP the forces on displaced atoms, from which our own scripts take them. The scripts impose the crystal's symmetry and the acoustic sum rule, and find the modes."}, "notes": ["VASP calculated the vibrations at Γ from displacements in rev-vdW-DF2, for the relaxed crystal."], "caution": "Some of these results are doubtful; see the notes after them.", "values": {"lowest_optical_vibration_at_Γ_in_cm⁻¹": -13, "highest_vibration_at_Γ_without_the_longitudinal_shift_in_cm⁻¹": 1028}, "structure": {"cell": {"a": 6.678, "b": 3.559, "c": 11.771, "beta": 104.49}, "sites": [["Li", "2e", 0.1838, 0.25, 0.1813], ["V", "2e", 0.697, 0.25, 0.0388], ["V", "2e", 0.7294, 0.25, 0.307], ["V", "2e", 0.8681, 0.25, 0.5803], ["O", "2e", 0.0528, 0.25, 0.4294], ["O", "2e", 0.1815, 0.25, 0.6755], ["O", "2e", 0.3929, 0.25, 0.958], ["O", "2e", 0.5019, 0.25, 0.2192], ["O", "2e", 0.6661, 0.25, 0.4506], ["O", "2e", 0.7619, 0.25, 0.689], ["O", "2e", 0.8248, 0.25, 0.9383], ["O", "2e", 0.8757, 0.25, 0.174]], "relaxed_in": "rev-vdW-DF2", "starting_structure": "a calculated one from the Materials Project"}, "notes_on_the_results": {"notes": ["Optical vibrations at Γ in cm⁻¹, each with the element that has the largest share of its kinetic energy: 13i (91% Li), 7i (93% Li), 58 (74% V), 73 (57% O), 73 (71% V), 82 (51% V), 96 (68% V), 118 (63% V), 138 (74% V), 143 (49% O), 149 (52% V), 169 (65% V), 186 (46% Li), 187 (65% Li), 190 (39% O), 205 (84% O), 210 (61% O), 210 (51% O), 216 (58% O), 226 (68% O), 235 (85% O), 235 (78% O), 237 (98% O), 240 (73% O), 253 (65% O), 253 (80% O), 258 (80% O), 263 (88% O), 264 (71% O), 273 (71% O), 277 (77% O), 279 (79% O), 300 (82% O), 306 (71% O), 307 (92% O), 307 (92% O), 311 (92% O), 315 (76% O), 331 (56% O), 361 (72% Li), 365 (57% O), 379 (77% O), 388 (46% O), 437 (85% O), 447 (90% O), 454 (94% O), 465 (89% O), 468 (88% O), 492 (84% O), 498 (96% O), 506 (84% O), 514 (84% O), 528 (99% O), 552 (76% O), 578 (69% O), 611 (66% O), 613 (98% O), 650 (98% O), 702 (87% O), 708 (81% O), 720 (97% O), 787 (75% O), 804 (82% O), 950 (75% O), 963 (76% O), 977 (75% O), 983 (75% O), 1016 (74% O), 1028 (74% O). In a polar crystal these are the transverse frequencies.", "The lowest frequency is too near zero to tell whether the crystal would distort, since for such a vibration a real one under 47 cm⁻¹ can't be told from an imaginary one.", "With an imaginary vibration, no element's frequency in step with its copies is given, nor the root mean square of all."], "on_the_method": {"caveats": ["The lowest frequency is too near zero to tell whether the crystal would distort, since for such a vibration a real one under 47 cm⁻¹ can't be told from an imaginary one."]}}, "run_times": {"this_calculation": ["VASP, rev-vdW-DF2 forces in one displaced cell for Γ phonons, 48 runs (24 atoms, 60 k-points): 3.5 to 11 min each on 16 vCPUs, summing to 6.0 h."]}}